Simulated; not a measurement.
{"series": "A free film of a compound in the phase tetragonal (P4₂/nmc) with (112) faces, 8 layers of cations thick, at its crystal's own lattice, with 1 × (O replaced by 2 Cl) on each face of the cell", "what_changes": "the compound", "about": "These values are gathered from the members' own records, and the series may have further members that aren't given here. A pair of members is compared in the methods that have both. The methods disagree on it if two put it in opposite orders, each by more than any stated margin, and it's otherwise too close to tell if one is within that margin. Signs are counted likewise. A percentage is null where the mean size is within the margin. Agreement between methods doesn't show that they're right.", "quantities": [{"quantity": "the mean surface energy of its two faces, against free HCl and H2O at 0 K, in J/m²", "methods_and_checks": ["Single points, in VASP unless another code is named, on r²SCAN+rVV10 structures that the learned potential PET-MAD searched, at 0 K with static nuclei. One-shot HSE06 is HSE06's energy and levels on r²SCAN+rVV10's orbitals, without self-consistency. It hasn't been checked against measurements. A search with twice the effort, from another seed, found a lower form, by over 0.02 J/m², in 3 of 34 films with an ending or moved ions that keep their phase. The largest gain was 0.09 J/m², or 8% of their mean surface energy. The records give the forms so found, but a film with no such start may have missed as much."], "members": [{"member": "HfO2", "note": "A film that we count as having left this phase is 0.23 J/m² lower in r²SCAN+rVV10. Any faces with which it leaves its phase are passed over, so its faces needn't be those that it has at other thicknesses. The bare film that its change counts from is only metastable, 0.30 J/m² over one that has left the phase, in r²SCAN+rVV10.", "r²SCAN+rVV10": 0.764, "r²SCAN": 0.576, "PBEsol": 0.542, "LDA": 0.701, "one-shot HSE06": 0.446}, {"member": "ZrO2", "note": "A film that we count as having left this phase is 0.10 J/m² lower in r²SCAN+rVV10. The bare film that its change counts from is only metastable, 0.11 J/m² over one that has left the phase, in r²SCAN+rVV10.", "r²SCAN+rVV10": 0.684, "r²SCAN": 0.529, "PBEsol": 0.498, "LDA": 0.631, "one-shot HSE06": 0.432}, {"member": "Hf0.5Zr0.5O2", "note": "A film that we count as having left this phase is 0.15 J/m² lower in r²SCAN+rVV10. Any faces with which it leaves its phase are passed over, so its faces needn't be those that it has at other thicknesses.", "r²SCAN+rVV10": 0.699, "r²SCAN": 0.53, "PBEsol": 0.507, "LDA": 0.653, "one-shot HSE06": 0.419}], "agreement": {"margin": 0.02, "all methods": {"on_each_member's_sign": {"agree": 3, "disagree": 0}, "on_each_pair's_order": {"agree": 1, "disagree": 0, "too_close_to_tell": 2}}, "r²SCAN against r²SCAN+rVV10": {"on_each_member's_sign": {"agree": 3, "disagree": 0}, "on_each_pair's_order": {"agree": 2, "disagree": 0, "too_close_to_tell": 1}, "mean_difference": -0.171, "mean_absolute_difference_as_percent_of_the_mean_size": 23.8, "mean_absolute_difference_in_changes_between_members_as_percent_of_their_mean_size": 41.3}, "PBEsol against r²SCAN+rVV10": {"on_each_member's_sign": {"agree": 3, "disagree": 0}, "on_each_pair's_order": {"agree": 2, "disagree": 0, "too_close_to_tell": 1}, "mean_difference": -0.2, "mean_absolute_difference_as_percent_of_the_mean_size": 27.9, "mean_absolute_difference_in_changes_between_members_as_percent_of_their_mean_size": 45.0}, "LDA against r²SCAN+rVV10": {"on_each_member's_sign": {"agree": 3, "disagree": 0}, "on_each_pair's_order": {"agree": 2, "disagree": 0, "too_close_to_tell": 1}, "mean_difference": -0.054, "mean_absolute_difference_as_percent_of_the_mean_size": 7.5, "mean_absolute_difference_in_changes_between_members_as_percent_of_their_mean_size": 21.3}, "one-shot HSE06 against r²SCAN+rVV10": {"on_each_member's_sign": {"agree": 3, "disagree": 0}, "on_each_pair's_order": {"agree": 1, "disagree": 0, "too_close_to_tell": 2}, "mean_difference": -0.283, "mean_absolute_difference_as_percent_of_the_mean_size": 39.6, "mean_absolute_difference_in_changes_between_members_as_percent_of_their_mean_size": 82.5}}}, {"quantity": "the film's energy over the compound's usual crystal, against free HCl and H2O at 0 K, in meV per cation", "methods_and_checks": ["Single points, in VASP unless another code is named, on r²SCAN+rVV10 structures that the learned potential PET-MAD searched, at 0 K with static nuclei. One-shot HSE06 is HSE06's energy and levels on r²SCAN+rVV10's orbitals, without self-consistency. It hasn't been checked against measurements. A search with twice the effort, from another seed, found a lower form, by over 0.02 J/m², in 3 of 34 films with an ending or moved ions that keep their phase. The largest gain was 0.09 J/m², or 8% of their mean surface energy. The records give the forms so found, but a film with no such start may have missed as much."], "members": [{"member": "HfO2", "note": "A film that we count as having left this phase is 0.23 J/m² lower in r²SCAN+rVV10. Any faces with which it leaves its phase are passed over, so its faces needn't be those that it has at other thicknesses. The bare film that its change counts from is only metastable, 0.30 J/m² over one that has left the phase, in r²SCAN+rVV10.", "r²SCAN+rVV10": 344.5, "r²SCAN": 311.0, "PBEsol": 288.7, "LDA": 313.4, "one-shot HSE06": 282.0}, {"member": "ZrO2", "note": "A film that we count as having left this phase is 0.10 J/m² lower in r²SCAN+rVV10. The bare film that its change counts from is only metastable, 0.11 J/m² over one that has left the phase, in r²SCAN+rVV10.", "r²SCAN+rVV10": 258.2, "r²SCAN": 232.5, "PBEsol": 222.3, "LDA": 236.8, "one-shot HSE06": 221.3}, {"member": "Hf0.5Zr0.5O2", "note": "A film that we count as having left this phase is 0.15 J/m² lower in r²SCAN+rVV10. Any faces with which it leaves its phase are passed over, so its faces needn't be those that it has at other thicknesses.", "r²SCAN+rVV10": 294.9, "r²SCAN": 265.6, "PBEsol": 251.6, "LDA": 271.5, "one-shot HSE06": 245.9}], "agreement": {"margin": 3.0, "all methods": {"on_each_member's_sign": {"agree": 3, "disagree": 0}, "on_each_pair's_order": {"agree": 3, "disagree": 0}}, "r²SCAN against r²SCAN+rVV10": {"on_each_member's_sign": {"agree": 3, "disagree": 0}, "on_each_pair's_order": {"agree": 3, "disagree": 0}, "mean_difference": -29.5, "mean_absolute_difference_as_percent_of_the_mean_size": 9.9, "mean_absolute_difference_in_changes_between_members_as_percent_of_their_mean_size": 9.0}, "PBEsol against r²SCAN+rVV10": {"on_each_member's_sign": {"agree": 3, "disagree": 0}, "on_each_pair's_order": {"agree": 3, "disagree": 0}, "mean_difference": -45.0, "mean_absolute_difference_as_percent_of_the_mean_size": 15.0, "mean_absolute_difference_in_changes_between_members_as_percent_of_their_mean_size": 23.1}, "LDA against r²SCAN+rVV10": {"on_each_member's_sign": {"agree": 3, "disagree": 0}, "on_each_pair's_order": {"agree": 3, "disagree": 0}, "mean_difference": -25.3, "mean_absolute_difference_as_percent_of_the_mean_size": 8.5, "mean_absolute_difference_in_changes_between_members_as_percent_of_their_mean_size": 11.2}, "one-shot HSE06 against r²SCAN+rVV10": {"on_each_member's_sign": {"agree": 3, "disagree": 0}, "on_each_pair's_order": {"agree": 3, "disagree": 0}, "mean_difference": -49.5, "mean_absolute_difference_as_percent_of_the_mean_size": 16.5, "mean_absolute_difference_in_changes_between_members_as_percent_of_their_mean_size": 29.7}}}, {"quantity": "the film's gap, in eV", "methods_and_checks": ["Single points, in VASP unless another code is named, on r²SCAN+rVV10 structures that the learned potential PET-MAD searched, at 0 K with static nuclei. One-shot HSE06 is HSE06's energy and levels on r²SCAN+rVV10's orbitals, without self-consistency. The crystals' ionisation energies in HSE06, one-shot or self-consistent, against 9 from photoemission on oxides and GaN: 7% off on average (our mark is 10%), and 3 are too large in size; the changes between them are 71% off (mark 50%), and 24 of 27 go the right way. This missed our marks. A search with twice the effort, from another seed, found a lower form, by over 0.02 J/m², in 3 of 34 films with an ending or moved ions that keep their phase. The largest gain was 0.09 J/m², or 8% of their mean surface energy. The records give the forms so found, but a film with no such start may have missed as much. One-shot gaps are wider than self-consistent ones by 10% in TiO2, 32% in CeO2, and within 5% of them in our other compounds that had both."], "members": [{"member": "HfO2", "note": "A film that we count as having left this phase is 0.23 J/m² lower in r²SCAN+rVV10. Any faces with which it leaves its phase are passed over, so its faces needn't be those that it has at other thicknesses. The bare film that its change counts from is only metastable, 0.30 J/m² over one that has left the phase, in r²SCAN+rVV10.", "r²SCAN+rVV10": 4.1, "one-shot HSE06": 5.24}, {"member": "ZrO2", "note": "A film that we count as having left this phase is 0.10 J/m² lower in r²SCAN+rVV10. The bare film that its change counts from is only metastable, 0.11 J/m² over one that has left the phase, in r²SCAN+rVV10.", "r²SCAN+rVV10": 3.89, "one-shot HSE06": 5.04}, {"member": "Hf0.5Zr0.5O2", "note": "A film that we count as having left this phase is 0.15 J/m² lower in r²SCAN+rVV10. Any faces with which it leaves its phase are passed over, so its faces needn't be those that it has at other thicknesses.", "r²SCAN+rVV10": 3.95, "one-shot HSE06": 5.11}], "agreement": {"margin": 0.05, "one-shot HSE06 against r²SCAN+rVV10": {"on_each_member's_sign": {"agree": 3, "disagree": 0}, "on_each_pair's_order": {"agree": 3, "disagree": 0}, "mean_difference": 1.15, "mean_absolute_difference_as_percent_of_the_mean_size": 28.9, "mean_absolute_difference_in_changes_between_members_as_percent_of_their_mean_size": 9.5}}}, {"quantity": "the crystal's ionisation energy through the film's faces, as their mean, in eV", "methods_and_checks": ["Single points, in VASP unless another code is named, on r²SCAN+rVV10 structures that the learned potential PET-MAD searched, at 0 K with static nuclei. One-shot HSE06 is HSE06's energy and levels on r²SCAN+rVV10's orbitals, without self-consistency. The crystals' ionisation energies in HSE06, one-shot or self-consistent, against 9 from photoemission on oxides and GaN: 7% off on average (our mark is 10%), and 3 are too large in size; the changes between them are 71% off (mark 50%), and 24 of 27 go the right way. This missed our marks. A search with twice the effort, from another seed, found a lower form, by over 0.02 J/m², in 3 of 34 films with an ending or moved ions that keep their phase. The largest gain was 0.09 J/m², or 8% of their mean surface energy. The records give the forms so found, but a film with no such start may have missed as much. One-shot gaps are wider than self-consistent ones by 10% in TiO2, 32% in CeO2, and within 5% of them in our other compounds that had both."], "members": [{"member": "HfO2", "note": "A film that we count as having left this phase is 0.23 J/m² lower in r²SCAN+rVV10. Any faces with which it leaves its phase are passed over, so its faces needn't be those that it has at other thicknesses. The bare film that its change counts from is only metastable, 0.30 J/m² over one that has left the phase, in r²SCAN+rVV10.", "r²SCAN+rVV10": 9.55, "one-shot HSE06": 10.27}, {"member": "ZrO2", "note": "A film that we count as having left this phase is 0.10 J/m² lower in r²SCAN+rVV10. The bare film that its change counts from is only metastable, 0.11 J/m² over one that has left the phase, in r²SCAN+rVV10.", "r²SCAN+rVV10": 9.16, "one-shot HSE06": 9.89}, {"member": "Hf0.5Zr0.5O2", "note": "A film that we count as having left this phase is 0.15 J/m² lower in r²SCAN+rVV10. Any faces with which it leaves its phase are passed over, so its faces needn't be those that it has at other thicknesses.", "r²SCAN+rVV10": 9.26, "one-shot HSE06": 9.97}], "agreement": {"margin": 0.05, "one-shot HSE06 against r²SCAN+rVV10": {"on_each_member's_sign": {"agree": 3, "disagree": 0}, "on_each_pair's_order": {"agree": 3, "disagree": 0}, "mean_difference": 0.72, "mean_absolute_difference_as_percent_of_the_mean_size": 7.7, "mean_absolute_difference_in_changes_between_members_as_percent_of_their_mean_size": 5.1}}}, {"quantity": "the energy of the change from the bare film, against free HCl and H2O at 0 K, in eV for each (O replaced by 2 Cl)", "methods_and_checks": ["Single points, in VASP unless another code is named, on r²SCAN+rVV10 structures that the learned potential PET-MAD searched, at 0 K with static nuclei. One-shot HSE06 is HSE06's energy and levels on r²SCAN+rVV10's orbitals, without self-consistency. It hasn't been checked against measurements. A search with twice the effort, from another seed, found a lower form, by over 0.02 J/m², in 3 of 34 films with an ending or moved ions that keep their phase. The largest gain was 0.09 J/m², or 8% of their mean surface energy. The records give the forms so found, but a film with no such start may have missed as much."], "members": [{"member": "HfO2", "note": "A film that we count as having left this phase is 0.23 J/m² lower in r²SCAN+rVV10. Any faces with which it leaves its phase are passed over, so its faces needn't be those that it has at other thicknesses. The bare film that its change counts from is only metastable, 0.30 J/m² over one that has left the phase, in r²SCAN+rVV10.", "r²SCAN+rVV10": -3.004, "r²SCAN": -2.855, "PBEsol": -2.635, "LDA": -2.751, "one-shot HSE06": -2.83}, {"member": "ZrO2", "note": "A film that we count as having left this phase is 0.10 J/m² lower in r²SCAN+rVV10. The bare film that its change counts from is only metastable, 0.11 J/m² over one that has left the phase, in r²SCAN+rVV10.", "r²SCAN+rVV10": -2.827, "r²SCAN": -2.601, "PBEsol": -2.463, "LDA": -2.783, "one-shot HSE06": -2.541}], "agreement": {"margin": 0.03, "all methods": {"on_each_member's_sign": {"agree": 2, "disagree": 0}, "on_each_pair's_order": {"agree": 0, "disagree": 1}}, "r²SCAN against r²SCAN+rVV10": {"on_each_member's_sign": {"agree": 2, "disagree": 0}, "on_each_pair's_order": {"agree": 1, "disagree": 0}, "mean_difference": 0.188, "mean_absolute_difference_as_percent_of_the_mean_size": 6.4, "mean_absolute_difference_in_changes_between_members_as_percent_of_their_mean_size": 43.5}, "PBEsol against r²SCAN+rVV10": {"on_each_member's_sign": {"agree": 2, "disagree": 0}, "on_each_pair's_order": {"agree": 1, "disagree": 0}, "mean_difference": 0.367, "mean_absolute_difference_as_percent_of_the_mean_size": 12.6, "mean_absolute_difference_in_changes_between_members_as_percent_of_their_mean_size": 2.8}, "LDA against r²SCAN+rVV10": {"on_each_member's_sign": {"agree": 2, "disagree": 0}, "on_each_pair's_order": {"agree": 0, "disagree": 1}, "mean_difference": 0.149, "mean_absolute_difference_as_percent_of_the_mean_size": 5.1, "mean_absolute_difference_in_changes_between_members_as_percent_of_their_mean_size": 118.1}, "one-shot HSE06 against r²SCAN+rVV10": {"on_each_member's_sign": {"agree": 2, "disagree": 0}, "on_each_pair's_order": {"agree": 1, "disagree": 0}, "mean_difference": 0.23, "mean_absolute_difference_as_percent_of_the_mean_size": 7.9, "mean_absolute_difference_in_changes_between_members_as_percent_of_their_mean_size": 63.3}}}, {"quantity": "the mean surface stress, in N/m", "methods_and_checks": ["Single points, in VASP unless another code is named, on r²SCAN+rVV10 structures that the learned potential PET-MAD searched, at 0 K with static nuclei. One-shot HSE06 is HSE06's energy and levels on r²SCAN+rVV10's orbitals, without self-consistency. It hasn't been checked against measurements. A search with twice the effort, from another seed, found a lower form, by over 0.02 J/m², in 3 of 34 films with an ending or moved ions that keep their phase. The largest gain was 0.09 J/m², or 8% of their mean surface energy. The records give the forms so found, but a film with no such start may have missed as much."], "members": [{"member": "HfO2", "note": "A film that we count as having left this phase is 0.23 J/m² lower in r²SCAN+rVV10. Any faces with which it leaves its phase are passed over, so its faces needn't be those that it has at other thicknesses. The bare film that its change counts from is only metastable, 0.30 J/m² over one that has left the phase, in r²SCAN+rVV10.", "r²SCAN+rVV10": 0.12}, {"member": "ZrO2", "note": "A film that we count as having left this phase is 0.10 J/m² lower in r²SCAN+rVV10. The bare film that its change counts from is only metastable, 0.11 J/m² over one that has left the phase, in r²SCAN+rVV10.", "r²SCAN+rVV10": 0.19}, {"member": "Hf0.5Zr0.5O2", "note": "A film that we count as having left this phase is 0.15 J/m² lower in r²SCAN+rVV10. Any faces with which it leaves its phase are passed over, so its faces needn't be those that it has at other thicknesses.", "r²SCAN+rVV10": 0.05}]}]}